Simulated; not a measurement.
{"material": "amorphous Ga₀.₉La₀.₁O₁.₅ on 4H-SiC", "family": "amorphous insulators on GaN and silicon carbide", "design": {"channel": "4H-SiC", "host": "Ga", "guest": "La", "share": 0.1, "nitrogen": 0}, "what": "one periodic stack of amorphous Ga₀.₉La₀.₁O₁.₅ and 4H-SiC(0001), with two interfaces", "formula": "Ga40La4C120H24O78Si120", "method": "Quenched from the melt with the learned potential PET-MAD, and partly relaxed in r²SCAN with the channel's inner planes held. The barriers use this stack's line-up, HSE06 edges for the channel, and dielectric-dependent PBE0 edges for the vibrating glass. The channel is two mirrored halves, whose backs are capped with hydrogen and face each other across a gap.", "check_against_measurements": {"summary": "Barriers for holes were compared with 18 photoemission values from three groups, mostly of simple oxides on GaN. A change of insulator within one group's values was 0.63 eV off, against 1.03 eV for predicting no change, but among the metal oxides alone it was hardly better than predicting no change. Barriers for electrons failed the same check (1.6 eV off, no better than no change), and oxynitrides, the interface's own dipole and the other properties are unchecked.", "properties": {"barrier for holes": {"bar": "missed, with an error in a change of 0.63 eV, where 0.5 was allowed and predicting no change gives 1.03", "least_change_taken_as_resolved": "0.65 eV"}}, "failed": {"barrier for electrons": "an error in a change of 1.63 eV, against a bar of 0.50 and 1.60 for predicting no change"}}, "known_limit": "Against 12 measured cases on GaN and SiC, ten of this method's conduction edges were within about 0.8 eV, as often high as low. MgO's was about 3 eV too low, and that of an oxide of Al and Ti 1.5 eV too high. So a change in the barrier for electrons between insulators was no better than predicting none.", "caveats": ["By our own rule, a cell is partly crystallised if its cations' strongest Bragg peak is over half a perfect crystal's. Glassy ones have 0.15 to 0.4 of it, and some lie between.", "The hybrid's gaps of these glasses can miss those of real films by about 2 eV either way. Silica's is 9.9 eV against a measured 8.9 (Afanas'ev and Stesmans, 2000), and MgO's barriers on GaN are 2.3 eV for holes and 0.1 for electrons, against a measured 1.2 and 2.8 (Supardan and colleagues, 2019)."], "quench_ps": 13.8, "partly_crystallised": false, "strongest_bragg_peak_of_the_cations": 0.217, "barriers_ev": {"electrons": -1.06, "holes": 2.845}, "r2scan_gap_at_one_k_point_ev": 2.081, "largest_force_left_ev_angstrom": 0.05, "structure_from_learned_potential": {"lattice_angstrom": [[9.228, 5.328, 0.0], [-9.228, 5.328, 0.0], [0.0, 0.0, 45.299]], "sites_fractional": [["Si", 0.0052, 0.5052, 0.6065], ["Si", 0.1661, 0.8324, 0.6046], ["Si", 0.9965, 0.9999, 0.6068], ["Si", 0.1654, 0.3345, 0.6042], ["Si", 0.3371, 0.6725, 0.605], ["Si", 0.3298, 0.1651, 0.6028], ["Si", 0.4961, 0.4967, 0.6054], ["Si", 0.6663, 0.8406, 0.6064], ["Si", 0.4975, 0.0018, 0.6042], ["Si", 0.6636, 0.334, 0.6051], ["Si", 0.8314, 0.6683, 0.6061], ["Si", 0.8334, 0.1724, 0.6043], ["C", 0.1685, 0.6686, 0.5908], ["C", 0.3308, 0.999, 0.5902], ["C", 0.1625, 0.1649, 0.591], ["C", 0.3334, 0.503, 0.5913], ["C", 0.5016, 0.8374, 0.5908], ["C", 0.4985, 0.3327, 0.5903], ["C", 0.6647, 0.6693, 0.5928], ["C", 0.8339, 0.0038, 0.5917], ["C", 0.6651, 0.1689, 0.5911], ["C", 0.8333, 0.5015, 0.5926], ["C", 0.9984, 0.8342, 0.5922], ["C", 0.9995, 0.3372, 0.5909], ["Si", 0.1669, 0.6667, 0.5495], ["Si", 0.3328, 0.9994, 0.549], ["Si", 0.1652, 0.1658, 0.5494], ["Si", 0.3335, 0.5008, 0.5496], ["Si", 0.5004, 0.8338, 0.5494], ["Si", 0.5, 0.3334, 0.5491], ["Si", 0.6662, 0.6673, 0.5503], ["Si", 0.8336, 0.0006, 0.5498], ["Si", 0.6663, 0.1671, 0.5494], ["Si", 0.8334, 0.5004, 0.5501], ["Si", 0.9995, 0.8336, 0.55], ["Si", 0.9999, 0.3343, 0.5495], ["C", 0.1667, 0.5, 0.5356], ["C", 0.3333, 0.8333, 0.5356], ["C", 0.1667, 1.0, 0.5356], ["C", 0.3333, 0.3333, 0.5356], ["C", 0.5, 0.6667, 0.5356], ["C", 0.5, 0.1667, 0.5356], ["C", 0.6667, 0.5, 0.5356], ["C", 0.8333, 0.8333, 0.5356], ["C", 0.6667, 1.0, 0.5356], ["C", 0.8333, 0.3333, 0.5356], ["C", 0.0, 0.6667, 0.5356], ["C", 0.0, 0.1667, 0.5356], ["Si", 0.1667, 0.5, 0.4938], ["Si", 0.3333, 0.8333, 0.4938], ["Si", 0.1667, 1.0, 0.4938], ["Si", 0.3333, 0.3333, 0.4938], ["Si", 0.5, 0.6667, 0.4938], ["Si", 0.5, 0.1667, 0.4938], ["Si", 0.6667, 0.5, 0.4938], ["Si", 0.8333, 0.8333, 0.4938], ["Si", 0.6667, 1.0, 0.4938], ["Si", 0.8333, 0.3333, 0.4938], ["Si", 0.0, 0.6667, 0.4938], ["Si", 0.0, 0.1667, 0.4938], ["C", 0.1667, 0.6667, 0.4799], ["C", 0.3333, 0.0, 0.4799], ["C", 0.1667, 0.1667, 0.4799], ["C", 0.3333, 0.5, 0.4799], ["C", 0.5, 0.8333, 0.4799], ["C", 0.5, 0.3333, 0.4799], ["C", 0.6667, 0.6667, 0.4799], ["C", 0.8333, 0.0, 0.4799], ["C", 0.6667, 0.1667, 0.4799], ["C", 0.8333, 0.5, 0.4799], ["C", 0.0, 0.8333, 0.4799], ["C", 0.0, 0.3333, 0.4799], ["Si", 0.1667, 0.6667, 0.4382], ["Si", 0.3333, 0.0, 0.4382], ["Si", 0.1667, 0.1667, 0.4382], ["Si", 0.3333, 0.5, 0.4382], ["Si", 0.5, 0.8333, 0.4382], ["Si", 0.5, 0.3333, 0.4382], ["Si", 0.6667, 0.6667, 0.4382], ["Si", 0.8333, 0.0, 0.4382], ["Si", 0.6667, 0.1667, 0.4382], ["Si", 0.8333, 0.5, 0.4382], ["Si", 0.0, 0.8333, 0.4382], ["Si", 0.0, 0.3333, 0.4382], ["C", 1.0, 0.5, 0.4244], ["C", 0.1667, 0.8333, 0.4244], ["C", 0.0, 0.0, 0.4244], ["C", 0.1667, 0.3333, 0.4244], ["C", 0.3333, 0.6667, 0.4244], ["C", 0.3333, 0.1667, 0.4244], ["C", 0.5, 0.5, 0.4244], ["C", 0.6667, 0.8333, 0.4244], ["C", 0.5, 1.0, 0.4244], ["C", 0.6667, 0.3333, 0.4244], ["C", 0.8333, 0.6667, 0.4244], ["C", 0.8333, 0.1667, 0.4244], ["Si", 1.0, 0.5, 0.3826], ["Si", 0.1667, 0.8333, 0.3826], ["Si", 0.0, 0.0, 0.3826], ["Si", 0.1667, 0.3333, 0.3826], ["Si", 0.3333, 0.6667, 0.3826], ["Si", 0.3333, 0.1667, 0.3826], ["Si", 0.5, 0.5, 0.3826], ["Si", 0.6667, 0.8333, 0.3826], ["Si", 0.5, 1.0, 0.3826], ["Si", 0.6667, 0.3333, 0.3826], ["Si", 0.8333, 0.6667, 0.3826], ["Si", 0.8333, 0.1667, 0.3826], ["C", 0.1667, 0.6667, 0.3687], ["C", 0.3333, 0.0, 0.3687], ["C", 0.1667, 0.1667, 0.3687], ["C", 0.3333, 0.5, 0.3687], ["C", 0.5, 0.8333, 0.3687], ["C", 0.5, 0.3333, 0.3687], ["C", 0.6667, 0.6667, 0.3687], ["C", 0.8333, 0.0, 0.3687], ["C", 0.6667, 0.1667, 0.3687], ["C", 0.8333, 0.5, 0.3687], ["C", 0.0, 0.8333, 0.3687], ["C", 0.0, 0.3333, 0.3687], ["H", 0.1667, 0.6667, 0.3451], ["H", 0.3333, 0.0, 0.3451], ["H", 0.1667, 0.1667, 0.3451], ["H", 0.3333, 0.5, 0.3451], ["H", 0.5, 0.8333, 0.3451], ["H", 0.5, 0.3333, 0.3451], ["H", 0.6667, 0.6667, 0.3451], ["H", 0.8333, 0.0, 0.3451], ["H", 0.6667, 0.1667, 0.3451], ["H", 0.8333, 0.5, 0.3451], ["H", 0.0, 0.8333, 0.3451], ["H", 0.0, 0.3333, 0.3451], ["Si", 0.9945, 0.4955, 0.9986], ["Si", 0.1655, 0.8327, 0.9992], ["Si", 0.0064, 0.0034, 0.9995], ["Si", 0.1652, 0.3336, 0.0008], ["Si", 0.3335, 0.6673, 0.998], ["Si", 0.3329, 0.1685, 0.0015], ["Si", 0.5002, 0.5011, 0.9999], ["Si", 0.6658, 0.8391, 0.9988], ["Si", 0.4954, 0.0002, 0.0013], ["Si", 0.6653, 0.3325, 0.0006], ["Si", 0.8338, 0.6691, 0.0005], ["Si", 0.8331, 0.1675, 0.9998], ["C", 0.1642, 0.6638, 0.0123], ["C", 0.3297, 0.9997, 0.0142], ["C", 0.1675, 0.1693, 0.0149], ["C", 0.3331, 0.5009, 0.0132], ["C", 0.4986, 0.8335, 0.0138], ["C", 0.5008, 0.3348, 0.0144], ["C", 0.6663, 0.6708, 0.0128], ["C", 0.8352, 0.0015, 0.0128], ["C", 0.6669, 0.167, 0.0141], ["C", 0.8321, 0.5006, 0.0136], ["C", 0.0002, 0.8342, 0.0139], ["C", 0.9982, 0.3331, 0.0137], ["Si", 0.1662, 0.6659, 0.0547], ["Si", 0.3323, 0.9996, 0.0557], ["Si", 0.1667, 0.167, 0.056], ["Si", 0.3334, 0.5004, 0.0552], ["Si", 0.4997, 0.8329, 0.0553], ["Si", 0.5002, 0.3337, 0.0558], ["Si", 0.6666, 0.6679, 0.0552], ["Si", 0.8335, 0.0001, 0.0551], ["Si", 0.667, 0.1668, 0.0557], ["Si", 0.8335, 0.5002, 0.0555], ["Si", 0.0002, 0.8336, 0.0554], ["Si", 0.9995, 0.3333, 0.0555], ["C", 0.1667, 0.5, 0.0694], ["C", 0.3333, 0.8333, 0.0694], ["C", 0.1667, 1.0, 0.0694], ["C", 0.3333, 0.3333, 0.0694], ["C", 0.5, 0.6667, 0.0694], ["C", 0.5, 0.1667, 0.0694], ["C", 0.6667, 0.5, 0.0694], ["C", 0.8333, 0.8333, 0.0694], ["C", 0.6667, 1.0, 0.0694], ["C", 0.8333, 0.3333, 0.0694], ["C", 0.0, 0.6667, 0.0694], ["C", 0.0, 0.1667, 0.0694], ["Si", 0.1667, 0.5, 0.1112], ["Si", 0.3333, 0.8333, 0.1112], ["Si", 0.1667, 1.0, 0.1112], ["Si", 0.3333, 0.3333, 0.1112], ["Si", 0.5, 0.6667, 0.1112], ["Si", 0.5, 0.1667, 0.1112], ["Si", 0.6667, 0.5, 0.1112], ["Si", 0.8333, 0.8333, 0.1112], ["Si", 0.6667, 1.0, 0.1112], ["Si", 0.8333, 0.3333, 0.1112], ["Si", 0.0, 0.6667, 0.1112], ["Si", 0.0, 0.1667, 0.1112], ["C", 0.1667, 0.6667, 0.1251], ["C", 0.3333, 0.0, 0.1251], ["C", 0.1667, 0.1667, 0.1251], ["C", 0.3333, 0.5, 0.1251], ["C", 0.5, 0.8333, 0.1251], ["C", 0.5, 0.3333, 0.1251], ["C", 0.6667, 0.6667, 0.1251], ["C", 0.8333, 0.0, 0.1251], ["C", 0.6667, 0.1667, 0.1251], ["C", 0.8333, 0.5, 0.1251], ["C", 0.0, 0.8333, 0.1251], ["C", 0.0, 0.3333, 0.1251], ["Si", 0.1667, 0.6667, 0.1668], ["Si", 0.3333, 0.0, 0.1668], ["Si", 0.1667, 0.1667, 0.1668], ["Si", 0.3333, 0.5, 0.1668], ["Si", 0.5, 0.8333, 0.1668], ["Si", 0.5, 0.3333, 0.1668], ["Si", 0.6667, 0.6667, 0.1668], ["Si", 0.8333, 0.0, 0.1668], ["Si", 0.6667, 0.1667, 0.1668], ["Si", 0.8333, 0.5, 0.1668], ["Si", 0.0, 0.8333, 0.1668], ["Si", 0.0, 0.3333, 0.1668], ["C", 1.0, 0.5, 0.1805], ["C", 0.1667, 0.8333, 0.1805], ["C", 0.0, 0.0, 0.1805], ["C", 0.1667, 0.3333, 0.1805], ["C", 0.3333, 0.6667, 0.1805], ["C", 0.3333, 0.1667, 0.1805], ["C", 0.5, 0.5, 0.1805], ["C", 0.6667, 0.8333, 0.1805], ["C", 0.5, 1.0, 0.1805], ["C", 0.6667, 0.3333, 0.1805], ["C", 0.8333, 0.6667, 0.1805], ["C", 0.8333, 0.1667, 0.1805], ["Si", 1.0, 0.5, 0.2223], ["Si", 0.1667, 0.8333, 0.2223], ["Si", 0.0, 0.0, 0.2223], ["Si", 0.1667, 0.3333, 0.2223], ["Si", 0.3333, 0.6667, 0.2223], ["Si", 0.3333, 0.1667, 0.2223], ["Si", 0.5, 0.5, 0.2223], ["Si", 0.6667, 0.8333, 0.2223], ["Si", 0.5, 1.0, 0.2223], ["Si", 0.6667, 0.3333, 0.2223], ["Si", 0.8333, 0.6667, 0.2223], ["Si", 0.8333, 0.1667, 0.2223], ["C", 0.1667, 0.6667, 0.2363], ["C", 0.3333, 0.0, 0.2363], ["C", 0.1667, 0.1667, 0.2363], ["C", 0.3333, 0.5, 0.2363], ["C", 0.5, 0.8333, 0.2363], ["C", 0.5, 0.3333, 0.2363], ["C", 0.6667, 0.6667, 0.2363], ["C", 0.8333, 0.0, 0.2363], ["C", 0.6667, 0.1667, 0.2363], ["C", 0.8333, 0.5, 0.2363], ["C", 0.0, 0.8333, 0.2363], ["C", 0.0, 0.3333, 0.2363], ["H", 0.1667, 0.6667, 0.2599], ["H", 0.3333, 0.0, 0.2599], ["H", 0.1667, 0.1667, 0.2599], ["H", 0.3333, 0.5, 0.2599], ["H", 0.5, 0.8333, 0.2599], ["H", 0.5, 0.3333, 0.2599], ["H", 0.6667, 0.6667, 0.2599], ["H", 0.8333, 0.0, 0.2599], ["H", 0.6667, 0.1667, 0.2599], ["H", 0.8333, 0.5, 0.2599], ["H", 0.0, 0.8333, 0.2599], ["H", 0.0, 0.3333, 0.2599], ["Ga", 0.3211, 0.9961, 0.663], ["O", 0.3397, 0.5077, 0.739], ["O", 0.0327, 0.0121, 0.9641], ["O", 0.8534, 0.6634, 0.6973], ["Ga", 0.414, 0.7337, 0.8328], ["O", 0.0909, 0.6542, 0.7032], ["O", 0.2243, 0.525, 0.6888], ["O", 0.8272, 0.1656, 0.9624], ["O", 0.8364, 0.2598, 0.7868], ["O", 0.4422, 0.5955, 0.905], ["La", 0.6763, 0.6854, 0.926], ["Ga", 0.8127, 0.9097, 0.7868], ["O", 0.1416, 0.4762, 0.9129], ["O", 0.3362, 0.2766, 0.9165], ["Ga", 0.1686, 0.1755, 0.9423], ["O", 0.248, 0.7318, 0.7494], ["Ga", 0.4199, 0.3112, 0.6663], ["O", 0.1664, 0.3276, 0.639], ["Ga", 0.2202, 0.8417, 0.7184], ["O", 0.4931, 0.0042, 0.9658], ["O", 0.9664, 0.2054, 0.6932], ["O", 0.519, 0.8651, 0.8628], ["O", 0.5864, 0.0447, 0.9099], ["Ga", 0.1802, 0.0471, 0.7765], ["O", 0.7509, 0.7562, 0.8685], ["Ga", 0.4935, 0.3364, 0.9433], ["O", 0.6577, 0.3314, 0.6423], ["O", 0.5561, 0.4555, 0.6929], ["O", 0.8167, 0.5137, 0.7549], ["O", 0.6578, 0.3308, 0.964], ["Ga", 0.1394, 0.3334, 0.6773], ["O", 0.7461, 0.9567, 0.753], ["Ga", 0.808, 0.45, 0.9348], ["O", 0.5349, 0.747, 0.6979], ["Ga", 0.0311, 0.1649, 0.875], ["Ga", 0.4843, 0.5614, 0.7105], ["O", 0.1503, 0.3224, 0.9644], ["O", 0.2566, 0.9913, 0.7441], ["O", 0.8207, 0.0513, 0.8775], ["Ga", 0.3402, 0.3903, 0.7699], ["O", 0.2927, 0.1327, 0.8102], ["O", 0.4924, 0.4737, 0.6407], ["O", 0.8547, 0.9174, 0.6955], ["Ga", 0.3693, 0.4135, 0.8879], ["O", 0.2209, 0.3046, 0.8619], ["O", 0.3502, 0.6969, 0.6411], ["Ga", 0.9503, 0.8408, 0.8766], ["O", 0.0387, 0.7674, 0.8521], ["O", 0.5749, 0.7139, 0.8247], ["O", 0.808, 0.7351, 0.792], ["Ga", 0.7012, 0.8368, 0.7212], ["O", 0.1644, 0.8305, 0.9633], ["Ga", 0.1829, 0.6544, 0.6648], ["O", 0.3437, 0.6698, 0.9626], ["O", 0.8532, 0.326, 0.9102], ["Ga", 0.0105, 0.7775, 0.9404], ["O", 0.8383, 0.6711, 0.964], ["Ga", 0.1809, 0.3927, 0.831], ["Ga", 0.6985, 0.8919, 0.8531], ["Ga", 0.5146, 0.8624, 0.6676], ["O", 0.192, 0.3793, 0.792], ["O", 0.9463, 0.6195, 0.9145], ["O", 0.1721, 0.8314, 0.6411], ["O", 0.5057, 0.4362, 0.8591], ["Ga", 0.7422, 0.1686, 0.8866], ["O", 0.0361, 0.5935, 0.8015], ["Ga", 0.8246, 0.19, 0.8239], ["O", 0.6703, 0.0422, 0.6856], ["O", 0.8324, 0.6712, 0.6428], ["O", 0.7761, 0.9978, 0.8183], ["O", 0.0106, 0.4364, 0.7409], ["Ga", 0.6471, 0.0174, 0.9472], ["O", 0.5177, 0.4281, 0.7849], ["Ga", 0.9541, 0.8371, 0.6748], ["O", 0.9746, 0.9866, 0.6436], ["Ga", 0.9239, 0.4475, 0.7759], ["O", 0.3737, 0.8424, 0.8089], ["O", 0.9675, 0.4647, 0.9624], ["O", 0.2752, 0.7653, 0.9011], ["La", 0.0498, 0.5544, 0.8763], ["O", 0.3354, 0.1836, 0.9653], ["Ga", 0.0055, 0.3273, 0.9373], ["O", 0.6389, 0.6564, 0.7388], ["Ga", 0.4178, 0.932, 0.8854], ["O", 0.4897, 0.0054, 0.6407], ["Ga", 0.2017, 0.5641, 0.7281], ["O", 0.9475, 0.8694, 0.9152], ["O", 0.6951, 0.2047, 0.8494], ["O", 0.3266, 0.153, 0.6389], ["Ga", 0.2134, 0.761, 0.7877], ["O", 0.646, 0.4508, 0.9171], ["Ga", 0.2749, 0.1329, 0.7148], ["O", 0.6675, 0.8672, 0.6423], ["O", 0.0514, 0.0149, 0.8566], ["Ga", 0.3089, 0.6377, 0.9238], ["Ga", 0.6867, 0.5727, 0.7681], ["O", 0.4281, 0.1557, 0.6895], ["O", 0.0254, 0.5205, 0.6421], ["Ga", 0.7084, 0.2177, 0.6689], ["Ga", 0.9379, 0.6943, 0.8148], ["O", 0.1173, 0.8648, 0.7994], ["O", 0.36, 0.0366, 0.8619], ["O", 0.7634, 0.5322, 0.8285], ["O", 0.0382, 0.1882, 0.9156], ["O", 0.8299, 0.1807, 0.6407], ["Ga", 0.6429, 0.6014, 0.8412], ["O", 0.7842, 0.388, 0.6907], ["O", 0.99, 0.2966, 0.8464], ["O", 0.6651, 0.857, 0.9616], ["O", 0.1466, 0.9456, 0.6914], ["O", 0.2493, 0.5758, 0.8455], ["Ga", 0.7271, 0.5159, 0.6705], ["Ga", 0.8412, 0.0422, 0.6675], ["La", 0.9691, 0.187, 0.7452], ["O", 0.3395, 0.8485, 0.6861], ["O", 0.5099, 0.5004, 0.9638], ["O", 0.2663, 0.2771, 0.6916], ["Ga", 0.1961, 0.9816, 0.8384], ["Ga", 0.9011, 0.5342, 0.7165], ["O", 0.0026, 0.0365, 0.778], ["La", 0.5229, 0.2664, 0.8303], ["O", 0.2378, 0.2136, 0.7497]]}, "structure_after_r2scan": {"lattice_angstrom": [[9.228, 5.328, 0.0], [-9.228, 5.328, 0.0], [0.0, 0.0, 45.299]], "sites_fractional": [["Si", 0.0055, 0.5038, 0.6063], ["Si", 0.1662, 0.8314, 0.6045], ["Si", 0.9969, 0.9986, 0.6065], ["Si", 0.1653, 0.3328, 0.604], ["Si", 0.3374, 0.671, 0.6046], ["Si", 0.33, 0.1638, 0.6029], ["Si", 0.4956, 0.4952, 0.6054], ["Si", 0.6666, 0.8386, 0.6061], ["Si", 0.4986, 0.0011, 0.6041], ["Si", 0.6638, 0.3331, 0.6049], ["Si", 0.8319, 0.6671, 0.606], ["Si", 0.8337, 0.1709, 0.6044], ["C", 0.1687, 0.6677, 0.5908], ["C", 0.3315, 0.9981, 0.5903], ["C", 0.1633, 0.164, 0.5909], ["C", 0.3331, 0.5016, 0.5913], ["C", 0.5019, 0.8363, 0.5908], ["C", 0.4985, 0.3317, 0.5904], ["C", 0.6647, 0.6678, 0.5929], ["C", 0.834, 0.0027, 0.5917], ["C", 0.6657, 0.1682, 0.5912], ["C", 0.8336, 0.5005, 0.5927], ["C", 0.9988, 0.8331, 0.5922], ["C", 0.9996, 0.3357, 0.591], ["Si", 0.167, 0.6665, 0.5494], ["Si", 0.3329, 0.9991, 0.549], ["Si", 0.1653, 0.1655, 0.5494], ["Si", 0.3334, 0.5005, 0.5496], ["Si", 0.5004, 0.8337, 0.5493], ["Si", 0.4999, 0.3331, 0.5492], ["Si", 0.6661, 0.667, 0.5502], ["Si", 0.8337, 0.0005, 0.5498], ["Si", 0.6664, 0.167, 0.5493], ["Si", 0.8335, 0.5, 0.5501], ["Si", 0.9997, 0.8334, 0.5499], ["Si", 0.9999, 0.334, 0.5495], ["C", 0.1667, 0.5, 0.5356], ["C", 0.3333, 0.8333, 0.5356], ["C", 0.1667, 1.0, 0.5356], ["C", 0.3333, 0.3333, 0.5356], ["C", 0.5, 0.6667, 0.5356], ["C", 0.5, 0.1667, 0.5356], ["C", 0.6667, 0.5, 0.5356], ["C", 0.8333, 0.8333, 0.5356], ["C", 0.6667, 1.0, 0.5356], ["C", 0.8333, 0.3333, 0.5356], ["C", 0.0, 0.6667, 0.5356], ["C", 0.0, 0.1667, 0.5356], ["Si", 0.1667, 0.5, 0.4938], ["Si", 0.3333, 0.8333, 0.4938], ["Si", 0.1667, 1.0, 0.4938], ["Si", 0.3333, 0.3333, 0.4938], ["Si", 0.5, 0.6667, 0.4938], ["Si", 0.5, 0.1667, 0.4938], ["Si", 0.6667, 0.5, 0.4938], ["Si", 0.8333, 0.8333, 0.4938], ["Si", 0.6667, 1.0, 0.4938], ["Si", 0.8333, 0.3333, 0.4938], ["Si", 0.0, 0.6667, 0.4938], ["Si", 0.0, 0.1667, 0.4938], ["C", 0.1667, 0.6667, 0.4799], ["C", 0.3333, 0.0, 0.4799], ["C", 0.1667, 0.1667, 0.4799], ["C", 0.3333, 0.5, 0.4799], ["C", 0.5, 0.8333, 0.4799], ["C", 0.5, 0.3333, 0.4799], ["C", 0.6667, 0.6667, 0.4799], ["C", 0.8333, 0.0, 0.4799], ["C", 0.6667, 0.1667, 0.4799], ["C", 0.8333, 0.5, 0.4799], ["C", 0.0, 0.8333, 0.4799], ["C", 0.0, 0.3333, 0.4799], ["Si", 0.1667, 0.6667, 0.4382], ["Si", 0.3333, 0.0, 0.4382], ["Si", 0.1667, 0.1667, 0.4382], ["Si", 0.3333, 0.5, 0.4382], ["Si", 0.5, 0.8333, 0.4382], ["Si", 0.5, 0.3333, 0.4382], ["Si", 0.6667, 0.6667, 0.4382], ["Si", 0.8333, 0.0, 0.4382], ["Si", 0.6667, 0.1667, 0.4382], ["Si", 0.8333, 0.5, 0.4382], ["Si", 0.0, 0.8333, 0.4382], ["Si", 0.0, 0.3333, 0.4382], ["C", 1.0, 0.5, 0.4244], ["C", 0.1667, 0.8333, 0.4244], ["C", 0.0, 0.0, 0.4244], ["C", 0.1667, 0.3333, 0.4244], ["C", 0.3333, 0.6667, 0.4244], ["C", 0.3333, 0.1667, 0.4244], ["C", 0.5, 0.5, 0.4244], ["C", 0.6667, 0.8333, 0.4244], ["C", 0.5, 1.0, 0.4244], ["C", 0.6667, 0.3333, 0.4244], ["C", 0.8333, 0.6667, 0.4244], ["C", 0.8333, 0.1667, 0.4244], ["Si", 1.0, 0.5, 0.3826], ["Si", 0.1667, 0.8333, 0.3826], ["Si", 0.0, 0.0, 0.3826], ["Si", 0.1667, 0.3333, 0.3826], ["Si", 0.3333, 0.6667, 0.3826], ["Si", 0.3333, 0.1667, 0.3826], ["Si", 0.5, 0.5, 0.3826], ["Si", 0.6667, 0.8333, 0.3826], ["Si", 0.5, 1.0, 0.3826], ["Si", 0.6667, 0.3333, 0.3826], ["Si", 0.8333, 0.6667, 0.3826], ["Si", 0.8333, 0.1667, 0.3826], ["C", 0.1667, 0.6667, 0.3687], ["C", 0.3333, 0.0, 0.3687], ["C", 0.1667, 0.1667, 0.3687], ["C", 0.3333, 0.5, 0.3687], ["C", 0.5, 0.8333, 0.3687], ["C", 0.5, 0.3333, 0.3687], ["C", 0.6667, 0.6667, 0.3687], ["C", 0.8333, 0.0, 0.3687], ["C", 0.6667, 0.1667, 0.3687], ["C", 0.8333, 0.5, 0.3687], ["C", 0.0, 0.8333, 0.3687], ["C", 0.0, 0.3333, 0.3687], ["H", 0.1667, 0.6667, 0.3451], ["H", 0.3333, 0.0, 0.3451], ["H", 0.1667, 0.1667, 0.3451], ["H", 0.3333, 0.5, 0.3451], ["H", 0.5, 0.8333, 0.3451], ["H", 0.5, 0.3333, 0.3451], ["H", 0.6667, 0.6667, 0.3451], ["H", 0.8333, 0.0, 0.3451], ["H", 0.6667, 0.1667, 0.3451], ["H", 0.8333, 0.5, 0.3451], ["H", 0.0, 0.8333, 0.3451], ["H", 0.0, 0.3333, 0.3451], ["Si", 0.9949, 0.4934, 0.9987], ["Si", 0.1665, 0.8314, 0.9993], ["Si", 0.0066, 0.0017, 0.9997], ["Si", 0.1659, 0.3316, 0.0009], ["Si", 0.3342, 0.6655, 0.9981], ["Si", 0.3333, 0.1668, 0.0018], ["Si", 0.5009, 0.4992, 0.9999], ["Si", 0.6662, 0.8368, 0.9992], ["Si", 0.4963, 0.9991, 0.0011], ["Si", 0.6659, 0.3307, 0.0008], ["Si", 0.8351, 0.6673, 0.0005], ["Si", 0.8339, 0.1656, 1.0], ["C", 0.1649, 0.6624, 0.0121], ["C", 0.3307, 0.9984, 0.0142], ["C", 0.1679, 0.1677, 0.015], ["C", 0.3338, 0.4994, 0.0131], ["C", 0.4989, 0.8322, 0.0137], ["C", 0.5014, 0.3333, 0.0145], ["C", 0.6672, 0.669, 0.0127], ["C", 0.8356, 0.9998, 0.0129], ["C", 0.6675, 0.1655, 0.0141], ["C", 0.8327, 0.4989, 0.0136], ["C", 0.0008, 0.8327, 0.0139], ["C", 0.9991, 0.3316, 0.0138], ["Si", 0.1662, 0.6654, 0.0547], ["Si", 0.3324, 0.9993, 0.0557], ["Si", 0.1667, 0.1668, 0.056], ["Si", 0.3334, 0.4999, 0.0552], ["Si", 0.4996, 0.8326, 0.0553], ["Si", 0.5002, 0.3334, 0.0558], ["Si", 0.6667, 0.6676, 0.0552], ["Si", 0.8337, 0.9998, 0.0551], ["Si", 0.6671, 0.1665, 0.0557], ["Si", 0.8336, 0.4999, 0.0554], ["Si", 0.0003, 0.8333, 0.0554], ["Si", 0.9996, 0.333, 0.0555], ["C", 0.1667, 0.5, 0.0694], ["C", 0.3333, 0.8333, 0.0694], ["C", 0.1667, 1.0, 0.0694], ["C", 0.3333, 0.3333, 0.0694], ["C", 0.5, 0.6667, 0.0694], ["C", 0.5, 0.1667, 0.0694], ["C", 0.6667, 0.5, 0.0694], ["C", 0.8333, 0.8333, 0.0694], ["C", 0.6667, 1.0, 0.0694], ["C", 0.8333, 0.3333, 0.0694], ["C", 0.0, 0.6667, 0.0694], ["C", 0.0, 0.1667, 0.0694], ["Si", 0.1667, 0.5, 0.1112], ["Si", 0.3333, 0.8333, 0.1112], ["Si", 0.1667, 1.0, 0.1112], ["Si", 0.3333, 0.3333, 0.1112], ["Si", 0.5, 0.6667, 0.1112], ["Si", 0.5, 0.1667, 0.1112], ["Si", 0.6667, 0.5, 0.1112], ["Si", 0.8333, 0.8333, 0.1112], ["Si", 0.6667, 1.0, 0.1112], ["Si", 0.8333, 0.3333, 0.1112], ["Si", 0.0, 0.6667, 0.1112], ["Si", 0.0, 0.1667, 0.1112], ["C", 0.1667, 0.6667, 0.1251], ["C", 0.3333, 0.0, 0.1251], ["C", 0.1667, 0.1667, 0.1251], ["C", 0.3333, 0.5, 0.1251], ["C", 0.5, 0.8333, 0.1251], ["C", 0.5, 0.3333, 0.1251], ["C", 0.6667, 0.6667, 0.1251], ["C", 0.8333, 0.0, 0.1251], ["C", 0.6667, 0.1667, 0.1251], ["C", 0.8333, 0.5, 0.1251], ["C", 0.0, 0.8333, 0.1251], ["C", 0.0, 0.3333, 0.1251], ["Si", 0.1667, 0.6667, 0.1668], ["Si", 0.3333, 0.0, 0.1668], ["Si", 0.1667, 0.1667, 0.1668], ["Si", 0.3333, 0.5, 0.1668], ["Si", 0.5, 0.8333, 0.1668], ["Si", 0.5, 0.3333, 0.1668], ["Si", 0.6667, 0.6667, 0.1668], ["Si", 0.8333, 0.0, 0.1668], ["Si", 0.6667, 0.1667, 0.1668], ["Si", 0.8333, 0.5, 0.1668], ["Si", 0.0, 0.8333, 0.1668], ["Si", 0.0, 0.3333, 0.1668], ["C", 1.0, 0.5, 0.1805], ["C", 0.1667, 0.8333, 0.1805], ["C", 0.0, 0.0, 0.1805], ["C", 0.1667, 0.3333, 0.1805], ["C", 0.3333, 0.6667, 0.1805], ["C", 0.3333, 0.1667, 0.1805], ["C", 0.5, 0.5, 0.1805], ["C", 0.6667, 0.8333, 0.1805], ["C", 0.5, 1.0, 0.1805], ["C", 0.6667, 0.3333, 0.1805], ["C", 0.8333, 0.6667, 0.1805], ["C", 0.8333, 0.1667, 0.1805], ["Si", 1.0, 0.5, 0.2223], ["Si", 0.1667, 0.8333, 0.2223], ["Si", 0.0, 0.0, 0.2223], ["Si", 0.1667, 0.3333, 0.2223], ["Si", 0.3333, 0.6667, 0.2223], ["Si", 0.3333, 0.1667, 0.2223], ["Si", 0.5, 0.5, 0.2223], ["Si", 0.6667, 0.8333, 0.2223], ["Si", 0.5, 1.0, 0.2223], ["Si", 0.6667, 0.3333, 0.2223], ["Si", 0.8333, 0.6667, 0.2223], ["Si", 0.8333, 0.1667, 0.2223], ["C", 0.1667, 0.6667, 0.2363], ["C", 0.3333, 0.0, 0.2363], ["C", 0.1667, 0.1667, 0.2363], ["C", 0.3333, 0.5, 0.2363], ["C", 0.5, 0.8333, 0.2363], ["C", 0.5, 0.3333, 0.2363], ["C", 0.6667, 0.6667, 0.2363], ["C", 0.8333, 0.0, 0.2363], ["C", 0.6667, 0.1667, 0.2363], ["C", 0.8333, 0.5, 0.2363], ["C", 0.0, 0.8333, 0.2363], ["C", 0.0, 0.3333, 0.2363], ["H", 0.1667, 0.6667, 0.2599], ["H", 0.3333, 0.0, 0.2599], ["H", 0.1667, 0.1667, 0.2599], ["H", 0.3333, 0.5, 0.2599], ["H", 0.5, 0.8333, 0.2599], ["H", 0.5, 0.3333, 0.2599], ["H", 0.6667, 0.6667, 0.2599], ["H", 0.8333, 0.0, 0.2599], ["H", 0.6667, 0.1667, 0.2599], ["H", 0.8333, 0.5, 0.2599], ["H", 0.0, 0.8333, 0.2599], ["H", 0.0, 0.3333, 0.2599], ["Ga", 0.324, 0.9916, 0.6623], ["O", 0.3466, 0.5008, 0.7387], ["O", 0.0328, 0.0106, 0.9643], ["O", 0.8619, 0.6581, 0.6972], ["Ga", 0.4237, 0.722, 0.8319], ["O", 0.0964, 0.6472, 0.7029], ["O", 0.2292, 0.5183, 0.6884], ["O", 0.8288, 0.1623, 0.9625], ["O", 0.8457, 0.2511, 0.7865], ["O", 0.4475, 0.5873, 0.9049], ["La", 0.6814, 0.6839, 0.9268], ["Ga", 0.8244, 0.9011, 0.7861], ["O", 0.1438, 0.4691, 0.9134], ["O", 0.3406, 0.2714, 0.9166], ["Ga", 0.1715, 0.1711, 0.9427], ["O", 0.2539, 0.7241, 0.7487], ["Ga", 0.4282, 0.3088, 0.6654], ["O", 0.1633, 0.322, 0.6388], ["Ga", 0.2258, 0.8349, 0.7179], ["O", 0.4959, 0.004, 0.9655], ["O", 0.9741, 0.1962, 0.6932], ["O", 0.5277, 0.8552, 0.8618], ["O", 0.5934, 0.0319, 0.9093], ["Ga", 0.1921, 0.0407, 0.7761], ["O", 0.7603, 0.748, 0.8683], ["Ga", 0.4969, 0.3333, 0.9438], ["O", 0.656, 0.329, 0.6424], ["O", 0.5648, 0.4518, 0.6921], ["O", 0.8245, 0.5047, 0.7543], ["O", 0.6587, 0.3274, 0.964], ["Ga", 0.1461, 0.3266, 0.6772], ["O", 0.7565, 0.9493, 0.7529], ["Ga", 0.8102, 0.4434, 0.9346], ["O", 0.5373, 0.7404, 0.698], ["Ga", 0.0398, 0.1568, 0.8753], ["Ga", 0.4901, 0.5546, 0.7098], ["O", 0.1513, 0.3184, 0.9645], ["O", 0.2659, 0.9846, 0.7437], ["O", 0.8289, 0.0423, 0.877], ["Ga", 0.35, 0.3851, 0.7694], ["O", 0.3027, 0.1255, 0.8101], ["O", 0.4884, 0.4711, 0.6407], ["O", 0.8562, 0.9092, 0.6948], ["Ga", 0.3791, 0.4064, 0.8877], ["O", 0.2287, 0.2977, 0.8622], ["O", 0.3518, 0.6945, 0.641], ["Ga", 0.9592, 0.8321, 0.8767], ["O", 0.0459, 0.7579, 0.852], ["O", 0.585, 0.7028, 0.8244], ["O", 0.8205, 0.7268, 0.7911], ["Ga", 0.7047, 0.8294, 0.7209], ["O", 0.1679, 0.83, 0.9634], ["Ga", 0.1848, 0.647, 0.6644], ["O", 0.3457, 0.6667, 0.9626], ["O", 0.8546, 0.3175, 0.91], ["Ga", 0.0143, 0.7686, 0.9403], ["O", 0.8419, 0.6676, 0.9639], ["Ga", 0.1889, 0.3844, 0.831], ["Ga", 0.7079, 0.8826, 0.8524], ["Ga", 0.5169, 0.856, 0.6674], ["O", 0.2029, 0.372, 0.7921], ["O", 0.9524, 0.6115, 0.9145], ["O", 0.1727, 0.8295, 0.6411], ["O", 0.514, 0.4266, 0.8588], ["Ga", 0.7498, 0.1585, 0.8863], ["O", 0.0443, 0.5849, 0.8006], ["Ga", 0.8344, 0.1803, 0.8234], ["O", 0.6725, 0.0355, 0.6857], ["O", 0.8348, 0.6689, 0.6428], ["O", 0.7895, 0.989, 0.818], ["O", 0.019, 0.4268, 0.7404], ["Ga", 0.6491, 0.0137, 0.9477], ["O", 0.5274, 0.4214, 0.7843], ["Ga", 0.9586, 0.833, 0.6742], ["O", 0.9757, 0.9835, 0.6434], ["Ga", 0.9315, 0.4378, 0.7751], ["O", 0.3862, 0.8295, 0.8072], ["O", 0.9669, 0.4593, 0.9625], ["O", 0.2829, 0.7559, 0.9006], ["La", 0.057, 0.5466, 0.8763], ["O", 0.3366, 0.1818, 0.9656], ["Ga", 0.0066, 0.3202, 0.9377], ["O", 0.6446, 0.6491, 0.7384], ["Ga", 0.4261, 0.9206, 0.8845], ["O", 0.4942, 0.0053, 0.6409], ["Ga", 0.209, 0.557, 0.7276], ["O", 0.9552, 0.8627, 0.9151], ["O", 0.7036, 0.1945, 0.8489], ["O", 0.3276, 0.1497, 0.6391], ["Ga", 0.2229, 0.7521, 0.7872], ["O", 0.6504, 0.4494, 0.9174], ["Ga", 0.2833, 0.1279, 0.7143], ["O", 0.6683, 0.8634, 0.6422], ["O", 0.0628, 0.0075, 0.8571], ["Ga", 0.3136, 0.6283, 0.9239], ["Ga", 0.6959, 0.5656, 0.7671], ["O", 0.4358, 0.1512, 0.6889], ["O", 0.0253, 0.5183, 0.6421], ["Ga", 0.7019, 0.2073, 0.6682], ["Ga", 0.9478, 0.685, 0.8143], ["O", 0.1297, 0.8575, 0.7996], ["O", 0.3691, 0.0253, 0.861], ["O", 0.7739, 0.5237, 0.8286], ["O", 0.042, 0.1824, 0.9156], ["O", 0.8285, 0.1762, 0.641], ["Ga", 0.6536, 0.5921, 0.8414], ["O", 0.7883, 0.3792, 0.6902], ["O", 0.9979, 0.2885, 0.8463], ["O", 0.6661, 0.8529, 0.9618], ["O", 0.1506, 0.9419, 0.6917], ["O", 0.2573, 0.5681, 0.8453], ["Ga", 0.7362, 0.5117, 0.6701], ["Ga", 0.8431, 0.0363, 0.6669], ["La", 0.9769, 0.1771, 0.7441], ["O", 0.3434, 0.8443, 0.6857], ["O", 0.5123, 0.4975, 0.9638], ["O", 0.276, 0.2747, 0.6916], ["Ga", 0.2046, 0.9731, 0.8381], ["Ga", 0.907, 0.5258, 0.7156], ["O", 0.0141, 0.0281, 0.7774], ["La", 0.5323, 0.2572, 0.8298], ["O", 0.2495, 0.2078, 0.7496]]}, "definitions": "The barrier for holes is the channel's valence edge less the insulator's, and that for electrons is the insulator's conduction edge less the channel's. By our own rule, the glass's valence edge passes over one filled level for every 20 anions, which in oxides usually puts it 0.2 to 0.7 eV under the highest, and with nitrogen can put it further. Its conduction edge passes over up to as many empty levels that are spread over fewer than ten atoms.", "run_times": ["r²SCAN and HSE06 on the channel's crystal (8 atoms): 8 s on 16 vCPUs (Intel Xeon).", "melt, quench and vibrations of the glass with PET-MAD, 6 runs (120 atoms): 1,755 to 3,401 s each on 4 vCPUs (AMD EPYC, Intel Xeon).", "r²SCAN relaxation of the glass in the DFT code, 6 runs (120 atoms): 153 to 1,069 s each on 16 vCPUs (AMD EPYC, Intel Xeon).", "levels of the glass in the DFT code, once with HSE06 and twice with dielectric-dependent PBE0, 6 runs (120 atoms): 466 to 1,657 s each on 16 vCPUs (AMD EPYC, Intel Xeon).", "melt and quench of the insulator on the channel with PET-MAD, 10 runs (290 atoms): 1,065 to 2,016 s each on 16 vCPUs (AMD EPYC).", "r²SCAN relaxation of the stack in the DFT code, 10 runs (386 atoms): 234 to 537 s each on 16 vCPUs (Intel Xeon)."]}